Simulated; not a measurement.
{"formula": "Zr3Pd3Sb4", "space_group": "I-43d", "property": "Bader charges", "method": {"name": "r²SCAN, with Bader's analysis of the density", "program": "our DFT code", "known_error": "In our tests on over 100 crystals, our DFT code's and VASP's mean charges of an element differed by 0.01 e in the median, and by about 0.3 e at most, in perchlorates, where our DFT code's match a calculation with all the electrons."}, "notes": ["A Bader charge is not an oxidation state: in a salt it's usually smaller, and in an alloy it also counts how the atoms share the space.", "Our own script averages the atoms' charges, and gives any maximum of the density on a bond between two like atoms of a non-metal or metalloid to those atoms.", "The values leave out spin–orbit coupling."], "caution": "The crystal's structure or ground state is in some doubt; see the notes after the results.", "values": {"mean_charges_e": {"Zr": 1.67, "Pd": -1.12, "Sb": -0.41}, "mean_basin_volumes_Å3": {"Zr": 15.4, "Pd": 20.4, "Sb": 25.4}}, "structure": {"cell": {"a": 9.419}, "sites": [["Zr", "12a", 0.375, 0, 0.25], ["Pd", "12b", 0.875, 0, 0.25], ["Sb", "16c", 0.089, 0.089, 0.089]], "relaxed_in": "r²SCAN", "starting_structure": "a calculated one from the Alexandria database"}, "ground_state": {"method": "r²SCAN", "program": "our DFT code", "energy_above_hull_meV_per_atom": 58, "magnetic_order": "none"}, "notes_on_the_results": {"notes": ["The remaining notes are on the crystal's structure and ground state.", "Without spin–orbit coupling, a narrow gap in r²SCAN of a compound of Sb, Te, Hg or Tl can be too wide as well as too narrow."]}, "run_times": {"this_property": ["Our DFT code, r²SCAN single point with Bader charges (20 atoms, 5×5×5 k-mesh): 49 s on 4 vCPUs (AMD EPYC)."]}}